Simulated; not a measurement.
{"formula": "Ba2SrReO6", "space_group": "R-3", "property": "Bader charges", "method": {"name": "r²SCAN, with Bader's analysis of the density", "program": "our DFT code", "known_error": "In our tests on over 100 crystals, our DFT code's and VASP's mean charges of an element differed by 0.01 e in the median, and by about 0.3 e at most, in perchlorates, where our DFT code's match a calculation with all the electrons."}, "notes": ["A Bader charge is not an oxidation state: in a salt it's usually smaller, and in an alloy it also counts how the atoms share the space.", "Our own script averages the atoms' charges, and gives any maximum of the density on a bond between two like atoms of a non-metal or metalloid to those atoms.", "The values leave out spin–orbit coupling.", "The remaining notes are on the crystal's structure and ground state.", "The ground state's two gaps alone don't show whether spin–orbit coupling has inverted the bands.", "The magnetic orders were compared without spin–orbit coupling, which is strong on Re, and can change which is lowest.", "r²SCAN can choose the wrong magnetic order, or give one to a crystal that really has none."], "caution": "The crystal's structure or ground state is in some doubt; see the notes after the results.", "values": {"mean_charges_e": {"Ba": 1.59, "Sr": 1.58, "Re": 2.86, "O": -1.27}, "mean_basin_volumes_Å3": {"Ba": 23.8, "Sr": 15.3, "Re": 9.2, "O": 14.1}}, "structure": {"cell": {"a": 6.116, "c": 14.531}, "sites": [["Ba", "6c", 0, 0, 0.2523], ["Sr", "3a", 0, 0, 0], ["Re", "3b", 0, 0, 0.5], ["O", "18f", 0.0415, 0.4635, 0.2414]], "relaxed_in": "r²SCAN", "starting_structure": "a calculated one, made by putting other elements into a structure from the Materials Project or the Crystallography Open Database and relaxing it with the learned potential PET-OMat"}, "ground_state": {"method": "r²SCAN", "program": "our DFT code", "energy_above_hull_meV_per_atom": 0, "magnetic_order": "ferromagnetic"}, "notes_on_the_results": {"notes": ["The remaining notes are on the crystal's structure and ground state.", "The crystal's relaxation began in space group C2/m with 10 atoms in the primitive cell, and didn't keep that symmetry, though it ended within 0.03 Å of some that it had lacked.", "Without a U, the gap in r²SCAN of a compound with moments on an open d shell can be several times too narrow."]}, "run_times": {"this_property": ["Our DFT code, r²SCAN single point with Bader charges (20 atoms, 120 k-points, spin-polarised): 38 s on 16 vCPUs (AMD EPYC)."]}}